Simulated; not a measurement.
{"material": "LaAl₀.₂₅Lu₀.₇₅O₃/Ba₀.₅Pb₀.₅HfO₃ on LaInO₃(001)", "family": "junctions of perovskite oxides", "design": {"substrate": "LaInO3", "face": "001", "first": "LaAl0.25Lu0.75O3", "second": "Ba0.5Pb0.5HfO3"}, "junction": "LaAl₀.₂₅Lu₀.₇₅O₃/Ba₀.₅Pb₀.₅HfO₃ on LaInO₃(001)", "structure": "perovskite", "substrate": "LaInO₃", "face": "(001)", "method": {"program": "dft", "version": "0.2.0 for most permittivities and relaxations of superlattices for the spin–orbit shift of a valence edge with Lu 4f", "settings": "PAW at 520 eV. Each layer is relaxed in r²SCAN as a strained bulk crystal. Its band edges are those of a dielectric-dependent hybrid, which is PBE0 with its share of exact exchange set once to the inverse of the layer's electronic permittivity in r²SCAN. r²SCAN adds the shifts from a finer k-mesh and from spin–orbit coupling. The potentials at the atoms of an r²SCAN superlattice line up the two layers, whose middles are held while the interfaces relax, and the barriers are the mean of its two interfaces'. Its mesh is 2×2×2 wherever r²SCAN's shifts on that are within 0.02 eV of those on the hybrids' usual mesh."}, "check_against_measurements": {"summary": "The barrier for holes was compared with five measured junctions (Schafranek et al., 2011; Treske et al., 2015; Baniecki et al., 2017; Kim et al., 2019; Hoffmann et al., 2026), which are too few for a verdict. Two of the five are photoemission values that their authors think 0.3 and 0.4 eV too small, and two more junctions were left out since laboratories disagree. Its mean error was 0.58 eV in a value, more than the measured values' mean size of 0.34 eV, and 0.43 eV in a change between two junctions, which beats predicting no change (0.73 eV) only through one of the five. Two barriers calculated as 1.1 eV were measured as 0.16 and 0.30 eV, and one calculated as −0.54 eV as 0.15 eV. HSE06, which hadn't been chosen beforehand, did better on the same five, with 0.37 eV in a value and 0.16 eV in a change. The barrier for electrons did worse than predicting no change, with a mean error of 1.2 eV on six junctions, whose values were derived from valence offsets and gaps, or from tunnelling fits that their authors call underestimates (Kim et al., 2017 and 2019; Cho et al., 2021). Alloys and the gaps are unchecked.", "properties": {"barrier for holes": {"bar": "missed, with too few cases, an error in a change of 0.43 eV, against a bar of 0.35 and 0.73 for predicting no change, and an error in a value of 0.58 eV, against a bar of 0.17", "least_change_taken_as_resolved": "0.75 eV"}}, "failed": {"barrier for electrons": "an error in a change of 0.83 eV, against a bar of 0.13 and 0.27 for predicting no change"}}, "warnings": "An alloy is one small ordered cell, the interfaces are undoped, and the atoms don't vibrate. Whether a layer could be grown, or would relax its strain, separate or take another structure, is untested. Each bulk layer keeps a centre of inversion, so a ferroelectric is calculated unpolarised. The superlattice's free planes can polarise. In five junctions with a titanate, barring their moves in the plane changed the r²SCAN line-up by up to 0.05 eV. Relaxed in the DFT code's r²SCAN, eleven alloys' lattice constants lay from 0.1% below to 0.8% above the interpolated ones, so an alloy's strains can be out by that much. Two B cations in equal amounts are in rock-salt order, whose gap may be far from a random alloy's. The layers share an AO plane at one interface and a BO₂ plane at the other, and the barriers are the mean of the two. Those planes leave no charge even where the cations' valences differ, so any electron gas is left out.", "definitions": "The barrier for electrons is the second layer's conduction edge less the first's, and that for holes is the first's valence edge less the second's. Of the four methods, the last is the result. The substrate only sets the lattice in the plane. Strain is positive under tension, against a lattice that in an alloy is interpolated linearly between calculated ones.", "barriers_from_the_first_layer_into_the_second_eV": {"r²SCAN": {"electrons": -0.841, "holes": 0.377}, "HSE06": {"electrons": -1.122, "holes": -0.148}, "dielectric-dependent hybrid": {"electrons": -1.21, "holes": -0.262}, "that hybrid with spin–orbit coupling": {"electrons": -1.809, "holes": -0.233}}, "calculated_alignment": "straddling (type I)", "layers": [{"material": "LaAl₀.₂₅Lu₀.₇₅O₃", "is_an_ordered_model_of_an_alloy": true, "strains_along_the_cell_vectors_in_the_plane_percent": [1.07, 1.07], "principal_strains_in_the_plane_percent": [1.07, 1.07], "strain_along_the_growth_percent": -0.19, "mean_bonds_A": {"Al–O": 1.996, "Lu–O": 2.2}, "warning": "The check against measurements took every spin–orbit shift from r²SCAN, so it doesn't test this layer's valence edge's, which is the hybrid's own.", "spin_orbit_shift_of_the_valence_edge": {"method": "the dielectric-dependent hybrid, in the DFT code's", "k_mesh": [2, 2, 2], "eV": 0.033}, "mean_B_O_B_angles_degrees": {"in the plane": 147.5, "across the plane": 144.5}, "electronic_permittivity_r2scan": 4.38, "share_of_exact_exchange": 0.228, "orbitals_of_the_edges_r2scan": {"valence": {"O 2p": 0.696, "Lu 5p": 0.007, "Lu 4f": 0.279, "La 5d": 0.011}, "conduction": {"O 2p": 0.027, "Lu 5d": 0.236, "La 5d": 0.177, "La 4f": 0.548}}, "gap_eV": {"r²SCAN": 4.431, "HSE06": 5.988, "dielectric-dependent hybrid": 6.518, "that hybrid with spin–orbit coupling": 6.493}, "structure_before_relaxing_A": {"symbols": ["O", "O", "O", "O", "O", "O", "O", "O", "O", "O", "O", "O", "Al", "Lu", "Lu", "Lu", "La", "La", "La", "La"], "cell": [[5.839, 0.0, 0.0], [0.0, 5.839, 0.0], [0.0, 0.0, 8.117838]], "positions": [[1.313775, 1.605725, -0.202944], [4.233275, 1.313775, 0.202944], [1.605725, 4.525225, -0.202944], [4.525225, 4.233275, 0.202944], [0.291953, 0.0, 2.02946], [2.627547, 2.9195, 2.02946], [1.313775, 1.605725, 4.261863], [4.233275, 1.313775, 3.855975], [1.605725, 4.525225, 4.261863], [4.525225, 4.233275, 3.855975], [-0.291953, 0.0, 6.088379], [3.211453, 2.9195, 6.088379], [0.0, 0.0, 0.0], [2.9195, 2.9195, 0.0], [0.0, 0.0, 4.058919], [2.9195, 2.9195, 4.058919], [2.9195, 0.0, 2.02946], [0.0, 2.9195, 2.02946], [2.9195, 0.0, 6.088379], [0.0, 2.9195, 6.088379]]}, "structure_after_relaxing_A": {"symbols": ["O", "O", "O", "O", "O", "O", "O", "O", "O", "O", "O", "O", "Al", "Lu", "Lu", "Lu", "La", "La", "La", "La"], "cell": [[5.839, 0.0, 0.0], [0.0, 5.839, 0.0], [0.015044, -0.067112, 8.154596]], "positions": [[1.175334, 1.53136, 7.751396], [4.269649, 1.159032, 0.408763], [1.584394, 4.612855, 7.745833], [4.67871, 4.240528, 0.4032], [0.580325, 0.17745, 1.883542], [2.276055, 3.152316, 2.028814], [1.108721, 1.781326, 4.540836], [4.034421, 1.069416, 3.564434], [1.819623, 4.702472, 4.590162], [4.745322, 3.990562, 3.61376], [5.273719, -0.244562, 6.271054], [3.577989, 2.619571, 6.125782], [-0.0, -0.0, 0.0], [2.9195, 2.9195, 0.0], [0.007522, -0.033556, 4.077298], [2.927022, 2.885944, 4.077298], [2.974939, -0.235574, 1.952735], [-0.044414, 2.635865, 1.959648], [2.879105, 0.168462, 6.201861], [0.059458, 3.136023, 6.194948]]}}, {"material": "Ba₀.₅Pb₀.₅HfO₃", "is_an_ordered_model_of_an_alloy": true, "strains_along_the_cell_vectors_in_the_plane_percent": [-0.38, -0.38], "principal_strains_in_the_plane_percent": [-0.38, -0.38], "strain_along_the_growth_percent": 0.7, "mean_bonds_A": {"Hf–O": 2.085}, "mean_B_O_B_angles_degrees": {"in the plane": 168.2, "across the plane": 165.5}, "electronic_permittivity_r2scan": 4.98, "share_of_exact_exchange": 0.201, "orbitals_of_the_edges_r2scan": {"valence": {"O 2p": 0.787, "Pb 6s": 0.205}, "conduction": {"O 2s": 0.016, "O 2p": 0.032, "Hf 5d": 0.807, "Pb 6p": 0.141}}, "gap_eV": {"r²SCAN": 3.967, "HSE06": 4.717, "dielectric-dependent hybrid": 5.047, "that hybrid with spin–orbit coupling": 4.451}, "structure_before_relaxing_A": {"symbols": ["O", "O", "O", "O", "O", "O", "O", "O", "O", "O", "O", "O", "Hf", "Hf", "Hf", "Hf", "Ba", "Pb", "Ba", "Pb"], "cell": [[5.839, 0.0, 0.0], [0.0, 5.839, 0.0], [0.0, 0.0, 8.306722]], "positions": [[1.313775, 1.605725, -0.207686], [4.233275, 1.313775, 0.207686], [1.605725, 4.525225, -0.207686], [4.525225, 4.233275, 0.207686], [0.291925, 0.0, 2.076681], [2.627575, 2.9195, 2.076681], [1.313775, 1.605725, 4.361047], [4.233275, 1.313775, 3.945675], [1.605725, 4.525225, 4.361047], [4.525225, 4.233275, 3.945675], [-0.291925, 0.0, 6.230042], [3.211425, 2.9195, 6.230042], [0.0, 0.0, 0.0], [2.9195, 2.9195, 0.0], [0.0, 0.0, 4.153361], [2.9195, 2.9195, 4.153361], [2.9195, 0.0, 2.076681], [0.0, 2.9195, 2.076681], [2.9195, 0.0, 6.230042], [0.0, 2.9195, 6.230042]]}, "structure_after_relaxing_A": {"symbols": ["O", "O", "O", "O", "O", "O", "O", "O", "O", "O", "O", "O", "Hf", "Hf", "Hf", "Hf", "Ba", "Pb", "Ba", "Pb"], "cell": [[5.839, 0.0, 0.0], [0.0, 5.839, 0.0], [0.0, 0.0, 8.346228]], "positions": [[1.345806, 1.573713, 8.152897], [4.254941, 1.335438, 0.001648], [1.584059, 4.503562, 8.344581], [4.493194, 4.265287, 0.193331], [0.126555, 0.233183, 2.086557], [2.684349, 2.795081, 2.086557], [1.345806, 1.573713, 4.366445], [4.254941, 1.335438, 4.171467], [1.584059, 4.503562, 4.174762], [4.493194, 4.265287, 3.979783], [5.712445, -0.233183, 6.259671], [3.154651, 3.043919, 6.259671], [0.0, -0.0, -0.0], [2.9195, 2.9195, -0.0], [0.0, -0.0, 4.173114], [2.9195, 2.9195, 4.173114], [2.959225, -0.040305, 2.086557], [0.151005, 2.766888, 2.086557], [2.879775, 0.040305, 6.259671], [-0.151005, 3.072112, 6.259671]]}}], "superlattice": {"thicknesses_A": {"Ba₀.₅Pb₀.₅HfO₃": 23.0, "LaAl₀.₂₅Lu₀.₇₅O₃": 26.5}, "atoms_held": [1, 3, 6, 8, 11, 14, 17, 20, 23, 26, 29, 31, 34, 36, 39, 42, 45, 48, 51, 53, 56, 59, 63, 66, 70, 73, 76, 79, 82, 85, 89, 92, 95, 98, 102, 105, 108, 111, 115, 118], "structure_before_relaxing_A": {"symbols": ["O", "O", "O", "O", "O", "O", "O", "O", "O", "O", "O", "O", "O", "O", "O", "O", "O", "O", "O", "O", "O", "O", "O", "O", "O", "O", "O", "O", "O", "O", "O", "O", "O", "Hf", "Hf", "Hf", "Hf", "Hf", "Hf", "Hf", "Hf", "Hf", "Hf", "Hf", "Ba", "Ba", "Ba", "Pb", "Pb", "Pb", "Ba", "Ba", "Pb", "Pb", "Pb", "O", "O", "O", "O", "O", "O", "O", "O", "O", "O", "O", "O", "O", "O", "O", "O", "O", "O", "O", "O", "O", "O", "O", "O", "O", "O", "O", "O", "O", "O", "O", "O", "O", "O", "O", "O", "O", "O", "O", "Al", "Al", "Al", "Lu", "Lu", "Lu", "Lu", "Lu", "Lu", "Lu", "Lu", "Lu", "Lu", "La", "La", "La", "La", "La", "La", "La", "La", "La", "La", "La", "La", "La"], "cell": [[5.839, 0.0, 0.0], [0.0, 5.839, 0.0], [0.048893, -0.218114, 49.454564]], "positions": [[1.394699, 1.355599, 49.261233], [1.345806, 1.573713, 8.152897], [1.345806, 1.573713, 16.499125], [4.254941, 1.335438, 8.347876], [4.254941, 1.335438, 16.694104], [1.632952, 4.285448, 49.452917], [1.584059, 4.503562, 8.344581], [1.584059, 4.503562, 16.690809], [4.493194, 4.265287, 8.539559], [4.493194, 4.265287, 16.885787], [0.126555, 0.233183, 2.086557], [0.126555, 0.233183, 10.432785], [0.126555, 0.233183, 18.779013], [2.684349, 2.795081, 2.086557], [2.684349, 2.795081, 10.432785], [2.684349, 2.795081, 18.779013], [1.345806, 1.573713, 4.366445], [1.345806, 1.573713, 12.712673], [1.345806, 1.573713, 21.058901], [4.254941, 1.335438, 4.171467], [4.254941, 1.335438, 12.517695], [4.254941, 1.335438, 20.863923], [1.584059, 4.503562, 4.174762], [1.584059, 4.503562, 12.52099], [1.584059, 4.503562, 20.867218], [4.493194, 4.265287, 3.979783], [4.493194, 4.265287, 12.326011], [4.493194, 4.265287, 20.672239], [5.712445, 5.605817, 6.259671], [5.712445, 5.605817, 14.605899], [3.154651, 3.043919, 6.259671], [3.154651, 3.043919, 14.605899], [3.154651, 3.043919, 22.952127], [0.0, 0.0, -0.0], [5.839, 0.0, 8.346228], [5.839, 0.0, 16.692456], [2.9195, 2.9195, 8.346228], [2.9195, 2.9195, 16.692456], [5.839, 0.0, 4.173114], [5.839, 0.0, 12.519342], [5.839, 0.0, 20.86557], [2.9195, 2.9195, 4.173114], [2.9195, 2.9195, 12.519342], [2.9195, 2.9195, 20.86557], [2.959225, 5.798695, 2.086557], [2.959225, -0.040305, 10.432785], [2.959225, -0.040305, 18.779013], [0.151005, 2.766888, 2.086557], [0.151005, 2.766888, 10.432785], [0.151005, 2.766888, 18.779013], [2.879775, 0.040305, 6.259671], [2.879775, 0.040305, 14.605899], [5.687995, 3.072112, 6.259671], [5.687995, 3.072112, 14.605899], [5.687995, 3.072112, 22.952127], [1.164051, 1.581694, 24.587576], [1.179095, 1.514582, 32.742172], [1.194139, 1.44747, 40.896768], [4.27341, 1.142254, 25.399539], [4.288454, 1.075142, 33.554135], [4.303498, 1.00803, 41.708731], [4.269649, 1.159032, 0.408763], [1.573111, 4.663189, 24.582013], [1.588155, 4.596077, 32.736609], [1.603199, 4.528965, 40.891205], [4.682471, 4.22375, 25.393976], [4.697515, 4.156638, 33.548572], [4.712559, 4.089526, 41.703168], [4.67871, 4.240528, 0.4032], [0.584086, 0.160672, 26.874318], [0.59913, 0.09356, 35.028914], [0.614174, 0.026448, 43.18351], [2.279816, 3.135538, 27.01959], [2.29486, 3.068426, 35.174186], [2.309904, 3.001314, 43.328782], [1.112482, 1.764548, 29.531612], [1.127526, 1.697436, 37.686208], [1.14257, 1.630324, 45.840804], [4.038182, 1.052638, 28.55521], [4.053226, 0.985526, 36.709806], [4.06827, 0.918414, 44.864402], [1.823384, 4.685694, 29.580938], [1.838428, 4.618582, 37.735534], [1.853472, 4.55147, 45.89013], [4.749083, 3.973784, 28.604536], [4.764127, 3.906672, 36.759132], [4.779171, 3.83956, 44.913728], [5.262436, 5.644772, 23.107234], [5.27748, 5.57766, 31.26183], [5.292524, 5.510548, 39.416426], [5.307568, 5.443436, 47.571022], [3.58175, 2.602793, 31.116558], [3.596794, 2.535681, 39.271154], [3.611838, 2.468569, 47.42575], [5.842761, -0.016778, 24.990776], [5.857805, -0.08389, 33.145372], [5.872849, -0.151002, 41.299968], [2.923261, 2.902722, 24.990776], [2.938305, 2.83561, 33.145372], [2.953349, 2.768498, 41.299968], [2.9195, 2.9195, 0.0], [5.850283, -0.050334, 29.068074], [5.865327, -0.117446, 37.22267], [5.880371, -0.184558, 45.377266], [2.930783, 2.869166, 29.068074], [2.945827, 2.802054, 37.22267], [2.960871, 2.734942, 45.377266], [2.9787, 5.586648, 26.943511], [2.993744, 5.519536, 35.098107], [3.008788, 5.452424, 43.252703], [5.798347, 2.619087, 26.950424], [5.813391, 2.551975, 35.10502], [5.828435, 2.484863, 43.259616], [2.867822, 0.218796, 23.038041], [2.882866, 0.151684, 31.192637], [2.89791, 0.084572, 39.347233], [2.912954, 0.01746, 47.501829], [0.063219, 3.119245, 31.185724], [0.078263, 3.052133, 39.34032], [0.093307, 2.985021, 47.494916]]}, "structure_after_relaxing_A": {"symbols": ["O", "O", "O", "O", "O", "O", "O", "O", "O", "O", "O", "O", "O", "O", "O", "O", "O", "O", "O", "O", "O", "O", "O", "O", "O", "O", "O", "O", "O", "O", "O", "O", "O", "Hf", "Hf", "Hf", "Hf", "Hf", "Hf", "Hf", "Hf", "Hf", "Hf", "Hf", "Ba", "Ba", "Ba", "Pb", "Pb", "Pb", "Ba", "Ba", "Pb", "Pb", "Pb", "O", "O", "O", "O", "O", "O", "O", "O", "O", "O", "O", "O", "O", "O", "O", "O", "O", "O", "O", "O", "O", "O", "O", "O", "O", "O", "O", "O", "O", "O", "O", "O", "O", "O", "O", "O", "O", "O", "O", "Al", "Al", "Al", "Lu", "Lu", "Lu", "Lu", "Lu", "Lu", "Lu", "Lu", "Lu", "Lu", "La", "La", "La", "La", "La", "La", "La", "La", "La", "La", "La", "La", "La"], "cell": [[5.839, 0.0, 0.0], [0.0, 5.839, 0.0], [0.048893, -0.218114, 49.454564]], "positions": [[1.246221, 1.414793, 48.986025], [1.345806, 1.573713, 8.152897], [1.355856, 1.552338, 16.498364], [4.254941, 1.335438, 8.347876], [4.279, 1.35301, 16.7704], [1.700096, 4.450354, 48.999954], [1.584059, 4.503562, 8.344581], [1.578693, 4.491093, 16.643282], [4.493194, 4.265287, 8.539559], [4.483651, 4.262051, 16.90197], [0.22819, -0.108511, 2.098851], [0.126555, 0.233183, 10.432785], [0.213167, 0.179367, 18.811881], [2.61233, 2.950256, 2.171463], [2.684349, 2.795081, 10.432785], [2.598912, 2.847762, 18.789837], [1.476314, 1.416346, 4.400595], [1.345806, 1.573713, 12.712673], [1.403411, 1.530413, 21.182004], [4.316448, 1.392903, 4.132334], [4.254941, 1.335438, 12.517695], [4.241845, 1.282704, 20.719104], [1.449805, 4.379571, 4.352751], [1.584059, 4.503562, 12.52099], [1.699932, 4.588029, 21.185468], [4.422744, 4.319964, 3.992362], [4.493194, 4.265287, 12.326011], [4.539031, 4.242865, 20.597143], [5.660283, 5.615241, 6.275383], [5.712445, 5.605817, 14.605899], [3.187776, 3.042912, 6.284705], [3.154651, 3.043919, 14.605899], [3.326439, 2.741879, 22.856479], [-0.050211, 0.051864, 0.007344], [5.839, -0.0, 8.346228], [5.846251, -0.02312, 16.719862], [2.9195, 2.9195, 8.346228], [2.898518, 2.916171, 16.698698], [5.838672, 0.047963, 4.2053], [5.839, 0.0, 12.519342], [5.826192, -0.013302, 20.96389], [2.871486, 2.917051, 4.200536], [2.9195, 2.9195, 12.519342], [2.970114, 2.933604, 20.863786], [2.918101, 5.826959, 2.182701], [2.959225, -0.040305, 10.432785], [2.949198, -0.053793, 18.795186], [-0.033942, 3.171469, 2.213231], [0.151005, 2.766888, 10.432785], [0.065784, 2.697754, 18.741067], [2.891602, 0.029692, 6.28726], [2.879775, 0.040305, 14.605899], [5.688701, 3.120406, 6.287201], [5.687995, 3.072112, 14.605899], [5.902544, 3.027125, 23.080569], [1.22857, 1.545533, 24.621236], [1.179095, 1.514582, 32.742172], [1.192727, 1.447123, 40.879077], [4.295888, 1.165066, 25.285943], [4.288454, 1.075142, 33.554135], [4.299109, 1.006788, 41.687947], [4.076448, 1.076971, 0.169287], [1.648672, 4.733313, 24.560996], [1.588155, 4.596077, 32.736609], [1.599958, 4.523679, 40.876029], [4.720628, 4.262601, 25.301815], [4.697515, 4.156638, 33.548572], [4.704813, 4.087963, 41.681], [4.786273, 4.065998, 0.263009], [0.58221, 0.165041, 26.853599], [0.59913, 0.09356, 35.028914], [0.612007, 0.019861, 43.133323], [2.29173, 3.166681, 26.976798], [2.29486, 3.068426, 35.174186], [2.29626, 2.998617, 43.303912], [1.121936, 1.769312, 29.509844], [1.127526, 1.697436, 37.686208], [1.160528, 1.597518, 45.812813], [4.049416, 1.076381, 28.487508], [4.053226, 0.985526, 36.709806], [4.06981, 0.922126, 44.832487], [1.815229, 4.686075, 29.579785], [1.838428, 4.618582, 37.735534], [1.83651, 4.540746, 45.830047], [4.759629, 3.979075, 28.563397], [4.764127, 3.906672, 36.759132], [4.767049, 3.837879, 44.84175], [5.390966, 5.78777, 23.000056], [5.271762, 5.580044, 31.248061], [5.292524, 5.510548, 39.416426], [5.289991, 5.407676, 47.431007], [3.580209, 2.607827, 31.100148], [3.596794, 2.535681, 39.271154], [3.605205, 2.50142, 47.397306], [5.901648, -0.0165, 24.943812], [5.857805, -0.08389, 33.145372], [5.871414, -0.151675, 41.274904], [2.937327, 2.931667, 24.936229], [2.938305, 2.83561, 33.145372], [2.948909, 2.766488, 41.285752], [2.941724, 2.95534, 0.042729], [5.848366, -0.041768, 29.041136], [5.865327, -0.117446, 37.22267], [5.889644, -0.198905, 45.282522], [2.93746, 2.886075, 29.037921], [2.945827, 2.802054, 37.22267], [2.960384, 2.743309, 45.349452], [2.980165, 5.623792, 26.867865], [2.993744, 5.519536, 35.098107], [3.012797, 5.445511, 43.226711], [5.810781, 2.630696, 26.905392], [5.813391, 2.551975, 35.10502], [5.82579, 2.48565, 43.216135], [2.900996, 0.20415, 22.966641], [2.873331, 0.156869, 31.184138], [2.89791, 0.084572, 39.347233], [2.909828, 0.066898, 47.428764], [0.069008, 3.125417, 31.168306], [0.078263, 3.052133, 39.34032], [0.085807, 2.969282, 47.434046]]}}, "run_times": ["r²SCAN relaxation of a strained layer in the DFT code, 4 runs (20 atoms): 68 to 163 s each on 16 vCPUs (Intel Xeon).", "r²SCAN bands and permittivity of a strained layer in the DFT code, 2 runs (20 atoms): 94 to 336 s each on 16 vCPUs (AMD EPYC, Intel Xeon).", "r²SCAN, HSE06, dielectric-dependent hybrid and spin–orbit levels of a strained layer in the DFT code, 2 runs (20 atoms): 355 to 389 s each on 16 vCPUs (Intel Xeon).", "r²SCAN relaxation of the superlattice (120 atoms): 697 s on 16 vCPUs (Intel Xeon).", "r²SCAN levels of a strained layer in the DFT code, without and with spin–orbit coupling (20 atoms): 17 s on 32 vCPUs (Intel Xeon).", "dielectric-dependent hybrid levels of a strained layer in the DFT code, without and with spin–orbit coupling (20 atoms): 34 s on 32 vCPUs (AMD EPYC)."]}